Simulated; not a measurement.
{"material": "amorphous SiO₂/largely crystalline HfO₂ with an oxide layer of 50% Nd and 50% P", "family": "dipole layers between amorphous silica and largely crystalline hafnia", "design": {"dopant": "Nd", "codopant": "P", "share": 50}, "added_cations_1e14_per_cm2": {"Nd": 3.63, "P": 3.63}, "method": "Learned potentials made this structure. NEP89 quenched the two films, and PET-MAD relaxed them, and then, with every mass set to 25 u, melted the middle of the stack at 5000 K, held it at 3200 K for 4.5 ps, cooled it to 1400 K in 9 ps and then to 100 K, and relaxed it. r²SCAN in our DFT code at 500 eV (PAW, Γ point, dipole correction) then relaxed it for up to 12 steps, towards 0.12 eV/Å. Atoms tagged 0 stayed where the potentials put them, and those tagged 2 moved as one body. The undoped stacks' and crystalline oxides' values were calculated beforehand in our DFT code, with the same PAW files. A threshold shift is the vacuum step of a blank, which is the same stack with a layer of HfO₂, less this stack's. The learned potential is poor for open 4f shells, so it melted La in place of Nd, and only the DFT relaxation tells the two apart. There Nd is trivalent, with its 4f electrons held in the core, so their levels are left out of the gap. In trials with P alone, no chain of bonds joined the silica to the hafnia in 3 of 16 cells. The shift of such a cell is that of two separate faces with the oxide between them, and not of a bonded gate stack.", "check_against_measurements": "This method missed its check: for six elements, differences between mean shifts were 0.32 V off, where 0.25 was allowed and predicting no change gives 0.44. That supports a large change's direction, and not its size. The other quantities are unchecked. No measured shift was compared for Nd. No measured shift was compared for P.", "limits": "There is no silicon channel, gate metal or fixed charge, and the layer was put at the interface by hand. The potentials have no explicit long-range electrostatics. PET-MAD's energies favour large dipoles more than r²SCAN's do, so it probably exaggerates differences between layers. The slab's free faces can set its gap. The melt's height is fixed by an assumed volume for each oxide, which the added thickness mostly repeats.", "note": "This is one small glass. Its step scatters from glass to glass by 0.6 to 1.2 V, depending on the layer, so only the mean of many is a prediction. A state's shares are as our DFT code divides it among the atoms, and another division would give other shares.", "caution": "Some of these results are doubtful; see the notes after them.", "zero_of_the_shifts": "The blank only adds HfO₂ to HfO₂, which should shift nothing, yet its vacuum step lies 0.26 ± 0.05 V from that of the stack with no layer, for an unknown cause. So the zero of these shifts is unsure by about that much, and those from the blank were mostly more negative than the measured ones.", "threshold_shift_of_all_cells_V": {"mean": -0.519, "standard_error": 0.081, "cells": 128, "mean_from_the_stack_with_no_layer": -0.254}, "r2SCAN": {"vacuum_step_hafnia_less_silica_eV": -0.491, "slab_gap_eV": 4.279, "highest_filled_state_shares": {"O": 0.94, "Si": 0.0, "Hf": 0.04, "P": 0.01, "Nd": 0.01}, "lowest_empty_state_shares": {"O": 0.38, "Si": 0.0, "Hf": 0.62, "P": 0.0, "Nd": 0.0}, "threshold_shift_V": -1.363, "largest_force_left_eV_per_angstrom": 0.159, "dopants": {"Nd": {"effective_coordination_number": 4.82, "oxygen_bond_angstrom": 2.35, "share_of_its_oxygens_on_Si": 0.47, "share_of_its_oxygens_on_Hf": 0.24}, "P": {"effective_coordination_number": 3.93, "oxygen_bond_angstrom": 1.535, "share_of_its_oxygens_on_Si": 0.19, "share_of_its_oxygens_on_Hf": 0.5}}, "Si_O_Si_bridges": 44, "oxygens_on_one_Si": 8, "O_O_bonds": 0}, "structure_from_the_learned_potentials": {"cell_angstrom": [10.5, 10.5, 30.0], "elements": "O O O O O O O O O O Si O O Si O Si O Si Si Si O O Si O Si Si O O O O O O O O O Si Si Si Si O O O O Si Si Si Si O O O O O O Si O Si Si Si O Si Si O O O Si O O O O O O O Hf O O Hf O O O Hf Hf O Hf O Hf Hf Hf Hf O Hf O O Hf O O O Hf Hf Hf O O O O O O O O O O O O Hf Hf O Hf Hf O O O Hf O O Hf O O O O O Hf O O O O O O Hf O O Hf O O O O Hf O P O Nd O O O P O O O Nd O Nd O O P O O Nd O P O O", "tags": "000000101001100110010111001110000001011111110011010100101011101010111111111211222211112211212122112222211112221211221211111121212122122122112222111111111111111111111111", "positions_angstrom": [[5.554, 1.892, 6.39], [6.562, 4.452, 5.882], [10.26, 9.547, 7.828], [0.335, 1.472, 8.947], [4.855, 10.169, 7.755], [3.696, 0.195, 5.414], [6.793, 5.41, 13.456], [0.95, 10.071, 5.501], [0.226, 8.041, 12.508], [6.982, 8.707, 7.856], [5.445, 3.518, 6.685], [3.845, 6.74, 13.64], [4.46, 0.692, 11.472], [2.313, 3.588, 6.318], [0.058, 5.784, 8.093], [3.586, 7.216, 9.843], [2.559, 5.006, 12.266], [0.138, 5.9, 6.479], [1.889, 1.726, 8.55], [4.414, 7.909, 12.65], [4.656, 7.613, 8.66], [2.064, 7.138, 9.264], [3.178, 5.257, 13.739], [8.05, 3.462, 9.332], [2.177, 0.62, 5.874], [10.296, 10.442, 9.156], [6.482, 1.548, 9.987], [0.894, 10.493, 13.271], [8.645, 2.003, 11.456], [8.821, 9.131, 5.797], [3.919, 3.954, 6.227], [5.776, 3.847, 8.275], [0.394, 7.495, 6.129], [2.238, 0.575, 7.483], [6.264, 9.827, 5.614], [5.916, 0.371, 10.909], [7.304, 8.705, 6.242], [3.31, 1.831, 11.317], [0.923, 5.967, 9.431], [1.747, 5.381, 14.58], [8.712, 0.536, 9.33], [6.755, 5.412, 10.556], [3.576, 8.08, 11.233], [3.067, 4.61, 10.807], [7.601, 5.665, 6.325], [6.919, 4.729, 9.079], [8.259, 0.891, 12.548], [4.657, 9.207, 13.557], [7.612, 5.646, 7.947], [4.065, 5.72, 10.21], [9.173, 5.46, 5.878], [9.008, 9.977, 12.452], [2.057, 3.175, 7.866], [10.387, 9.056, 6.285], [0.321, 9.791, 10.546], [5.102, 0.3, 6.271], [6.914, 6.155, 12.036], [5.566, 8.991, 8.621], [1.703, 4.629, 9.923], [0.114, 9.643, 12.202], [8.073, 1.944, 9.901], [7.103, 7.134, 5.788], [5.898, 7.425, 12.156], [1.957, 2.213, 5.452], [9.932, 6.736, 12.032], [1.336, 4.87, 5.968], [5.898, 9.469, 10.128], [8.343, 6.964, 12.066], [3.927, 3.266, 10.86], [10.334, 6.343, 10.542], [2.592, 1.387, 9.946], [6.705, 0.432, 12.355], [3.235, 0.365, 20.45], [1.383, 6.493, 17.329], [8.368, 6.946, 20.98], [1.306, 7.201, 23.053], [4.729, 6.883, 21.01], [8.118, 4.457, 20.202], [8.306, 5.836, 24.529], [10.056, 4.536, 24.158], [4.808, 1.952, 23.056], [4.808, 5.833, 24.525], [10.114, 5.469, 20.427], [10.181, 4.321, 18.643], [9.406, 5.671, 17.078], [8.31, 8.271, 19.397], [6.554, 9.785, 24.155], [6.559, 4.54, 24.156], [4.18, 4.147, 14.265], [6.469, 0.614, 20.325], [6.555, 8.312, 22.763], [1.33, 4.308, 20.613], [1.305, 1.95, 23.058], [1.212, 6.874, 20.667], [1.305, 8.641, 24.578], [8.304, 0.583, 24.533], [5.403, 8.384, 18.144], [9.878, 0.506, 20.479], [10.054, 9.787, 24.156], [3.057, 3.062, 22.772], [10.056, 3.062, 22.77], [8.303, 8.642, 24.575], [4.81, 3.393, 24.583], [4.835, 4.475, 20.222], [2.252, 9.222, 20.135], [4.964, 9.798, 19.831], [4.195, 9.799, 17.221], [4.803, 0.583, 24.528], [10.056, 8.312, 22.766], [3.056, 8.314, 22.766], [6.718, 1.859, 18.817], [8.306, 7.2, 23.051], [3.189, 5.529, 20.478], [10.138, 9.344, 19.283], [4.805, 7.201, 23.052], [3.057, 4.536, 24.158], [1.344, 1.454, 20.727], [1.307, 5.832, 24.526], [8.098, 9.801, 20.664], [6.409, 5.636, 20.516], [9.786, 6.862, 18.795], [9.948, 1.776, 18.92], [1.206, 8.127, 18.94], [6.624, 6.955, 19.02], [8.307, 3.393, 24.583], [8.33, 1.798, 20.917], [10.053, 5.784, 22.571], [5.726, 7.52, 16.344], [8.306, 1.95, 23.058], [4.798, 1.623, 20.987], [1.306, 3.39, 24.586], [3.049, 0.535, 22.572], [7.099, 9.344, 18.192], [3.056, 5.785, 22.572], [10.052, 0.534, 22.573], [1.202, 2.912, 18.843], [4.806, 8.641, 24.579], [6.553, 0.535, 22.572], [8.283, 3.007, 18.761], [2.762, 0.776, 15.895], [1.303, 0.582, 24.53], [6.558, 5.785, 22.568], [6.559, 3.063, 22.769], [3.055, 9.788, 24.156], [3.722, 5.635, 16.472], [2.776, 5.869, 17.591], [8.544, 7.119, 16.111], [4.424, 0.936, 14.132], [8.461, 1.558, 14.036], [1.128, 2.701, 16.938], [8.554, 1.766, 16.456], [2.862, 0.036, 17.244], [7.823, 4.471, 17.334], [6.379, 2.476, 15.211], [10.238, 5.525, 13.067], [5.907, 4.915, 15.585], [2.638, 4.605, 18.493], [0.497, 1.495, 15.175], [3.359, 6.919, 18.666], [10.031, 4.756, 15.419], [7.533, 1.486, 15.382], [1.701, 9.538, 17.386], [2.798, 1.867, 12.815], [7.093, 8.27, 14.831], [2.814, 1.055, 18.457], [0.411, 4.699, 14.185], [0.567, 3.288, 13.726], [6.905, 0.089, 15.311]]}, "structure_after_r2SCAN": {"cell_angstrom": [10.5, 10.5, 30.0], "elements": "O O O O O O O O O O Si O O Si O Si O Si Si Si O O Si O Si Si O O O O O O O O O Si Si Si Si O O O O Si Si Si Si O O O O O O Si O Si Si Si O Si Si O O O Si O O O O O O O Hf O O Hf O O O Hf Hf O Hf O Hf Hf Hf Hf O Hf O O Hf O O O Hf Hf Hf O O O O O O O O O O O O Hf Hf O Hf Hf O O O Hf O O Hf O O O O O Hf O O O O O O Hf O O Hf O O O O Hf O P O Nd O O O P O O O Nd O Nd O O P O O Nd O P O O", "tags": "000000101001100110010111001110000001011111110011010100101011101010111111111211222211112211212122112222211112221211221211111121212122122122112222111111111111111111111111", "positions_angstrom": [[5.554, 1.892, 6.39], [6.562, 4.452, 5.882], [10.26, 9.547, 7.828], [0.335, 1.472, 8.947], [4.855, 10.169, 7.755], [3.696, 0.195, 5.414], [6.942, 5.305, 13.406], [0.95, 10.071, 5.501], [0.214, 7.957, 12.418], [6.982, 8.707, 7.856], [5.445, 3.518, 6.685], [3.644, 6.792, 13.681], [4.472, 0.732, 11.516], [2.313, 3.588, 6.318], [0.058, 5.784, 8.093], [3.578, 7.166, 9.812], [2.528, 5.194, 12.124], [0.138, 5.9, 6.479], [1.889, 1.726, 8.55], [4.347, 7.826, 12.652], [4.656, 7.613, 8.66], [2.039, 7.111, 9.271], [3.135, 5.24, 13.635], [8.052, 3.455, 9.297], [2.177, 0.62, 5.874], [10.296, 10.442, 9.156], [6.47, 1.54, 9.953], [1.009, 10.33, 13.077], [8.648, 1.994, 11.409], [8.821, 9.131, 5.797], [3.919, 3.954, 6.227], [5.776, 3.847, 8.275], [0.394, 7.495, 6.129], [2.238, 0.575, 7.483], [6.264, 9.827, 5.614], [5.902, 0.381, 10.897], [7.304, 8.705, 6.242], [3.252, 1.809, 11.381], [0.907, 5.936, 9.431], [1.649, 5.099, 14.39], [8.712, 0.524, 9.318], [6.741, 5.372, 10.544], [3.57, 8.005, 11.209], [3.038, 4.602, 10.742], [7.601, 5.665, 6.325], [6.919, 4.729, 9.079], [8.304, 0.831, 12.455], [4.731, 9.134, 13.472], [7.612, 5.646, 7.947], [4.058, 5.643, 10.057], [9.173, 5.46, 5.878], [9.058, 9.93, 12.3], [2.057, 3.175, 7.866], [10.387, 9.056, 6.285], [0.372, 9.691, 10.445], [5.102, 0.3, 6.271], [6.909, 6.083, 12.015], [5.566, 8.991, 8.621], [1.666, 4.578, 9.876], [0.142, 9.532, 12.068], [8.063, 1.94, 9.866], [7.103, 7.134, 5.788], [5.803, 7.241, 12.203], [1.957, 2.213, 5.452], [9.84, 6.717, 11.951], [1.336, 4.87, 5.968], [5.862, 9.469, 10.134], [8.26, 7.036, 11.986], [3.853, 3.249, 10.943], [10.253, 6.262, 10.492], [2.583, 1.381, 9.966], [6.743, 0.395, 12.306], [3.135, -0.101, 20.016], [1.258, 6.05, 16.918], [8.265, 6.507, 20.525], [1.218, 6.716, 22.598], [4.647, 6.426, 20.556], [8.049, 4.017, 19.789], [8.218, 5.351, 24.073], [9.968, 4.051, 23.702], [4.72, 1.467, 22.601], [4.72, 5.348, 24.07], [10.027, 4.999, 20.002], [10.1, 3.86, 18.213], [9.382, 5.238, 16.69], [8.228, 7.815, 18.928], [6.466, 9.3, 23.7], [6.471, 4.055, 23.7], [4.227, 4.123, 13.907], [6.385, 0.157, 19.869], [6.467, 7.827, 22.308], [1.254, 3.853, 20.185], [1.217, 1.465, 22.602], [1.135, 6.414, 20.244], [1.217, 8.156, 24.123], [8.216, 0.098, 24.077], [5.31, 7.98, 17.727], [9.81, 0.036, 20.02], [9.966, 9.302, 23.701], [2.969, 2.577, 22.316], [9.968, 2.577, 22.314], [8.215, 8.157, 24.12], [4.722, 2.908, 24.127], [4.764, 4.039, 19.726], [2.064, 8.804, 19.778], [4.852, 9.325, 19.366], [4.238, 9.459, 16.695], [4.715, 0.098, 24.072], [9.968, 7.827, 22.31], [2.968, 7.828, 22.31], [6.617, 1.428, 18.394], [8.218, 6.715, 22.595], [3.12, 5.091, 20.043], [10.032, 8.915, 18.771], [4.717, 6.716, 22.596], [2.969, 4.051, 23.703], [1.278, 1.018, 20.306], [1.219, 5.347, 24.071], [8.014, 9.334, 20.19], [6.342, 5.178, 20.058], [9.722, 6.405, 18.412], [9.915, 1.336, 18.512], [1.107, 7.691, 18.529], [6.508, 6.534, 18.581], [8.219, 2.908, 24.127], [8.249, 1.32, 20.449], [9.965, 5.299, 22.115], [5.723, 7.081, 15.931], [8.218, 1.465, 22.602], [4.715, 1.144, 20.532], [1.218, 2.905, 24.13], [2.961, 0.05, 22.116], [7.009, 8.913, 17.712], [2.968, 5.3, 22.116], [9.964, 0.049, 22.117], [1.138, 2.482, 18.449], [4.718, 8.156, 24.124], [6.465, 0.05, 22.116], [8.217, 2.538, 18.326], [2.697, 0.368, 15.483], [1.215, 0.097, 24.075], [6.47, 5.3, 22.113], [6.471, 2.578, 22.313], [2.967, 9.303, 23.701], [3.638, 5.317, 16.094], [2.664, 5.489, 17.199], [8.627, 6.784, 15.792], [4.558, 0.752, 14.072], [8.596, 1.441, 13.951], [1.258, 2.37, 16.558], [8.476, 1.61, 16.35], [2.842, -0.419, 16.798], [7.728, 4.168, 16.977], [6.37, 2.224, 14.959], [10.046, 5.57, 13.057], [5.902, 4.722, 15.376], [2.563, 4.228, 18.086], [0.83, 1.57, 14.532], [3.226, 6.556, 18.259], [10.005, 4.167, 15.068], [7.569, 1.289, 15.207], [1.784, 8.992, 16.972], [2.756, 1.767, 12.898], [7.182, 8.046, 14.646], [2.763, 0.561, 18.031], [0.328, 4.506, 13.829], [0.514, 3.284, 12.995], [7.026, -0.133, 15.073]]}, "notes_on_the_results": {"known_limit": "Where our DFT code holds a lanthanide's 4f shell in the core, it uses pslibrary's PAW files with an added f projector. That projector was set by agreement with VASP, so a repeat in VASP isn't wholly independent. "}, "run_times": ["melt and quench of 2 cells with the learned potential PET-MAD, 64 runs (168 atoms): 2,090 to 5,038 s each on 4 vCPUs (AMD EPYC, Intel Xeon).", "r²SCAN relaxation in our DFT code, 128 runs (168 atoms): 156 to 801 s each on 16 vCPUs (AMD EPYC, Intel Xeon).", "HSE06 single point in our DFT code, 4 runs (168 atoms): 459 to 855 s each on 16 vCPUs (AMD EPYC, Intel Xeon)."]}